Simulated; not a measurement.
{"material": "amorphous Si₀.₇Ge₀.₃O₂ on 4H-SiC", "family": "amorphous insulators on GaN and silicon carbide", "design": {"channel": "4H-SiC", "host": "Si", "guest": "Ge", "share": 0.3, "nitrogen": 0}, "what": "one periodic stack of amorphous Si₀.₇Ge₀.₃O₂ and 4H-SiC(0001), with two interfaces", "formula": "C120Ge11H24O84Si145", "method": "Quenched from the melt with the learned potential PET-MAD, and partly relaxed in r²SCAN with the channel's inner planes held. The barriers use this stack's line-up, HSE06 edges for the channel, and dielectric-dependent PBE0 edges for the vibrating glass. The channel is two mirrored halves, whose backs are capped with hydrogen and face each other across a gap.", "check_against_measurements": {"summary": "Barriers for holes were compared with 18 photoemission values from three groups, mostly of simple oxides on GaN. A change of insulator within one group's values was 0.63 eV off, against 1.03 eV for predicting no change, but among the metal oxides alone it was hardly better than predicting no change. Barriers for electrons failed the same check (1.6 eV off, no better than no change), and oxynitrides, the interface's own dipole and the other properties are unchecked.", "properties": {"barrier for holes": {"bar": "missed, with an error in a change of 0.63 eV, where 0.5 was allowed and predicting no change gives 1.03", "least_change_taken_as_resolved": "0.65 eV"}}, "failed": {"barrier for electrons": "an error in a change of 1.63 eV, against a bar of 0.50 and 1.60 for predicting no change"}}, "known_limit": "Against 12 measured cases on GaN and SiC, ten of this method's conduction edges were within about 0.8 eV, as often high as low. MgO's was about 3 eV too low, and that of an oxide of Al and Ti 1.5 eV too high. So a change in the barrier for electrons between insulators was no better than predicting none.", "caveats": ["By our own rule, a cell is partly crystallised if its cations' strongest Bragg peak is over half a perfect crystal's. Glassy ones have 0.15 to 0.4 of it, and some lie between.", "The hybrid's gaps of these glasses can miss those of real films by about 2 eV either way. Silica's is 9.9 eV against a measured 8.9 (Afanas'ev and Stesmans, 2000), and MgO's barriers on GaN are 2.3 eV for holes and 0.1 for electrons, against a measured 1.2 and 2.8 (Supardan and colleagues, 2019)."], "against_photoemission": "This very pair wasn't compared. In the check's SiO₂ on 4H-SiC, the insulator's conduction edge over the channel's valence edge is 0.13 eV above one group's measured value, and the barrier for holes is 0.88 eV above one group's measured value. This design may miss by another amount.", "quench_ps": 13.8, "partly_crystallised": false, "strongest_bragg_peak_of_the_cations": 0.199, "barriers_ev": {"electrons": 1.276, "holes": 3.742}, "r2scan_gap_at_one_k_point_ev": 2.878, "largest_force_left_ev_angstrom": 0.112, "structure_from_learned_potential": {"lattice_angstrom": [[9.228, 5.328, 0.0], [-9.228, 5.328, 0.0], [0.0, 0.0, 46.198]], "sites_fractional": [["Si", 0.9988, 0.4976, 0.5927], ["Si", 0.1649, 0.8295, 0.5921], ["Si", 0.9933, 0.9967, 0.5946], ["Si", 0.1684, 0.3289, 0.5944], ["Si", 0.3298, 0.6628, 0.5913], ["Si", 0.3309, 0.1613, 0.5907], ["Si", 0.4972, 0.4961, 0.5927], ["Si", 0.6635, 0.8334, 0.594], ["Si", 0.5007, 0.9995, 0.593], ["Si", 0.6657, 0.3365, 0.5943], ["Si", 0.8341, 0.6655, 0.5935], ["Si", 0.8222, 0.1561, 0.5957], ["C", 0.1634, 0.6632, 0.5779], ["C", 0.3322, 0.9962, 0.5794], ["C", 0.162, 0.1616, 0.5797], ["C", 0.3315, 0.4959, 0.5793], ["C", 0.4976, 0.831, 0.5791], ["C", 0.4989, 0.3315, 0.5789], ["C", 0.665, 0.6648, 0.5811], ["C", 0.8303, 0.9969, 0.5796], ["C", 0.6653, 0.1696, 0.58], ["C", 0.8327, 0.499, 0.5797], ["C", 0.9983, 0.833, 0.5803], ["C", 0.9975, 0.3269, 0.5825], ["Si", 0.1659, 0.6661, 0.538], ["Si", 0.3335, 0.9992, 0.5385], ["Si", 0.165, 0.1657, 0.5388], ["Si", 0.3329, 0.4989, 0.5385], ["Si", 0.5, 0.8333, 0.5386], ["Si", 0.5003, 0.3332, 0.5384], ["Si", 0.6662, 0.6666, 0.5392], ["Si", 0.8329, 0.9997, 0.5391], ["Si", 0.6668, 0.1676, 0.5392], ["Si", 0.8331, 0.4997, 0.5388], ["Si", 0.9994, 0.8335, 0.539], ["Si", 0.9994, 0.3315, 0.5398], ["C", 0.1667, 0.5, 0.5252], ["C", 0.3333, 0.8333, 0.5252], ["C", 0.1667, 1.0, 0.5252], ["C", 0.3333, 0.3333, 0.5252], ["C", 0.5, 0.6667, 0.5252], ["C", 0.5, 0.1667, 0.5252], ["C", 0.6667, 0.5, 0.5252], ["C", 0.8333, 0.8333, 0.5252], ["C", 0.6667, 1.0, 0.5252], ["C", 0.8333, 0.3333, 0.5252], ["C", 0.0, 0.6667, 0.5252], ["C", 0.0, 0.1667, 0.5252], ["Si", 0.1667, 0.5, 0.4842], ["Si", 0.3333, 0.8333, 0.4842], ["Si", 0.1667, 1.0, 0.4842], ["Si", 0.3333, 0.3333, 0.4842], ["Si", 0.5, 0.6667, 0.4842], ["Si", 0.5, 0.1667, 0.4842], ["Si", 0.6667, 0.5, 0.4842], ["Si", 0.8333, 0.8333, 0.4842], ["Si", 0.6667, 1.0, 0.4842], ["Si", 0.8333, 0.3333, 0.4842], ["Si", 0.0, 0.6667, 0.4842], ["Si", 0.0, 0.1667, 0.4842], ["C", 0.1667, 0.6667, 0.4705], ["C", 0.3333, 0.0, 0.4705], ["C", 0.1667, 0.1667, 0.4705], ["C", 0.3333, 0.5, 0.4705], ["C", 0.5, 0.8333, 0.4705], ["C", 0.5, 0.3333, 0.4705], ["C", 0.6667, 0.6667, 0.4705], ["C", 0.8333, 0.0, 0.4705], ["C", 0.6667, 0.1667, 0.4705], ["C", 0.8333, 0.5, 0.4705], ["C", 0.0, 0.8333, 0.4705], ["C", 0.0, 0.3333, 0.4705], ["Si", 0.1667, 0.6667, 0.4297], ["Si", 0.3333, 0.0, 0.4297], ["Si", 0.1667, 0.1667, 0.4297], ["Si", 0.3333, 0.5, 0.4297], ["Si", 0.5, 0.8333, 0.4297], ["Si", 0.5, 0.3333, 0.4297], ["Si", 0.6667, 0.6667, 0.4297], ["Si", 0.8333, 0.0, 0.4297], ["Si", 0.6667, 0.1667, 0.4297], ["Si", 0.8333, 0.5, 0.4297], ["Si", 0.0, 0.8333, 0.4297], ["Si", 0.0, 0.3333, 0.4297], ["C", 1.0, 0.5, 0.4162], ["C", 0.1667, 0.8333, 0.4162], ["C", 0.0, 0.0, 0.4162], ["C", 0.1667, 0.3333, 0.4162], ["C", 0.3333, 0.6667, 0.4162], ["C", 0.3333, 0.1667, 0.4162], ["C", 0.5, 0.5, 0.4162], ["C", 0.6667, 0.8333, 0.4162], ["C", 0.5, 1.0, 0.4162], ["C", 0.6667, 0.3333, 0.4162], ["C", 0.8333, 0.6667, 0.4162], ["C", 0.8333, 0.1667, 0.4162], ["Si", 1.0, 0.5, 0.3752], ["Si", 0.1667, 0.8333, 0.3752], ["Si", 0.0, 0.0, 0.3752], ["Si", 0.1667, 0.3333, 0.3752], ["Si", 0.3333, 0.6667, 0.3752], ["Si", 0.3333, 0.1667, 0.3752], ["Si", 0.5, 0.5, 0.3752], ["Si", 0.6667, 0.8333, 0.3752], ["Si", 0.5, 1.0, 0.3752], ["Si", 0.6667, 0.3333, 0.3752], ["Si", 0.8333, 0.6667, 0.3752], ["Si", 0.8333, 0.1667, 0.3752], ["C", 0.1667, 0.6667, 0.3615], ["C", 0.3333, 0.0, 0.3615], ["C", 0.1667, 0.1667, 0.3615], ["C", 0.3333, 0.5, 0.3615], ["C", 0.5, 0.8333, 0.3615], ["C", 0.5, 0.3333, 0.3615], ["C", 0.6667, 0.6667, 0.3615], ["C", 0.8333, 0.0, 0.3615], ["C", 0.6667, 0.1667, 0.3615], ["C", 0.8333, 0.5, 0.3615], ["C", 0.0, 0.8333, 0.3615], ["C", 0.0, 0.3333, 0.3615], ["H", 0.1667, 0.6667, 0.3384], ["H", 0.3333, 0.0, 0.3384], ["H", 0.1667, 0.1667, 0.3384], ["H", 0.3333, 0.5, 0.3384], ["H", 0.5, 0.8333, 0.3384], ["H", 0.5, 0.3333, 0.3384], ["H", 0.6667, 0.6667, 0.3384], ["H", 0.8333, 0.0, 0.3384], ["H", 0.6667, 0.1667, 0.3384], ["H", 0.8333, 0.5, 0.3384], ["H", 0.0, 0.8333, 0.3384], ["H", 0.0, 0.3333, 0.3384], ["Si", 0.0024, 0.5035, 0.0019], ["Si", 0.1654, 0.8405, 0.0002], ["Si", 0.0013, 0.0081, 0.001], ["Si", 0.1664, 0.3378, 0.002], ["Si", 0.3354, 0.6717, 0.9997], ["Si", 0.3364, 0.1707, 0.999], ["Si", 0.5016, 0.5113, 0.9996], ["Si", 0.6765, 0.8416, 0.9999], ["Si", 0.4956, 0.0039, 0.9976], ["Si", 0.6681, 0.346, 0.9984], ["Si", 0.8414, 0.6717, 0.9997], ["Si", 0.8362, 0.1762, 0.0013], ["C", 0.1693, 0.6738, 0.0131], ["C", 0.3336, 0.004, 0.0135], ["C", 0.1709, 0.1716, 0.0133], ["C", 0.3342, 0.5056, 0.0141], ["C", 0.5045, 0.84, 0.0117], ["C", 0.5, 0.3409, 0.0124], ["C", 0.6725, 0.6721, 0.0131], ["C", 0.8357, 0.0083, 0.0144], ["C", 0.664, 0.1725, 0.0114], ["C", 0.8356, 0.5042, 0.014], ["C", 0.0007, 0.8398, 0.0142], ["C", 0.0015, 0.3381, 0.0161], ["Si", 0.1674, 0.668, 0.0544], ["Si", 0.3335, 0.0007, 0.0543], ["Si", 0.1678, 0.1673, 0.0544], ["Si", 0.3336, 0.501, 0.0547], ["Si", 0.5009, 0.835, 0.0537], ["Si", 0.4999, 0.3347, 0.0539], ["Si", 0.6679, 0.6674, 0.0542], ["Si", 0.8336, 0.0012, 0.0549], ["Si", 0.6656, 0.1676, 0.0536], ["Si", 0.8332, 0.5003, 0.0546], ["Si", 0.9999, 0.8342, 0.0547], ["Si", 0.0001, 0.3339, 0.0557], ["C", 0.1667, 0.5, 0.068], ["C", 0.3333, 0.8333, 0.068], ["C", 0.1667, 1.0, 0.068], ["C", 0.3333, 0.3333, 0.068], ["C", 0.5, 0.6667, 0.068], ["C", 0.5, 0.1667, 0.068], ["C", 0.6667, 0.5, 0.068], ["C", 0.8333, 0.8333, 0.068], ["C", 0.6667, 1.0, 0.068], ["C", 0.8333, 0.3333, 0.068], ["C", 0.0, 0.6667, 0.068], ["C", 0.0, 0.1667, 0.068], ["Si", 0.1667, 0.5, 0.109], ["Si", 0.3333, 0.8333, 0.109], ["Si", 0.1667, 1.0, 0.109], ["Si", 0.3333, 0.3333, 0.109], ["Si", 0.5, 0.6667, 0.109], ["Si", 0.5, 0.1667, 0.109], ["Si", 0.6667, 0.5, 0.109], ["Si", 0.8333, 0.8333, 0.109], ["Si", 0.6667, 1.0, 0.109], ["Si", 0.8333, 0.3333, 0.109], ["Si", 0.0, 0.6667, 0.109], ["Si", 0.0, 0.1667, 0.109], ["C", 0.1667, 0.6667, 0.1227], ["C", 0.3333, 0.0, 0.1227], ["C", 0.1667, 0.1667, 0.1227], ["C", 0.3333, 0.5, 0.1227], ["C", 0.5, 0.8333, 0.1227], ["C", 0.5, 0.3333, 0.1227], ["C", 0.6667, 0.6667, 0.1227], ["C", 0.8333, 0.0, 0.1227], ["C", 0.6667, 0.1667, 0.1227], ["C", 0.8333, 0.5, 0.1227], ["C", 0.0, 0.8333, 0.1227], ["C", 0.0, 0.3333, 0.1227], ["Si", 0.1667, 0.6667, 0.1635], ["Si", 0.3333, 0.0, 0.1635], ["Si", 0.1667, 0.1667, 0.1635], ["Si", 0.3333, 0.5, 0.1635], ["Si", 0.5, 0.8333, 0.1635], ["Si", 0.5, 0.3333, 0.1635], ["Si", 0.6667, 0.6667, 0.1635], ["Si", 0.8333, 0.0, 0.1635], ["Si", 0.6667, 0.1667, 0.1635], ["Si", 0.8333, 0.5, 0.1635], ["Si", 0.0, 0.8333, 0.1635], ["Si", 0.0, 0.3333, 0.1635], ["C", 1.0, 0.5, 0.177], ["C", 0.1667, 0.8333, 0.177], ["C", 0.0, 0.0, 0.177], ["C", 0.1667, 0.3333, 0.177], ["C", 0.3333, 0.6667, 0.177], ["C", 0.3333, 0.1667, 0.177], ["C", 0.5, 0.5, 0.177], ["C", 0.6667, 0.8333, 0.177], ["C", 0.5, 1.0, 0.177], ["C", 0.6667, 0.3333, 0.177], ["C", 0.8333, 0.6667, 0.177], ["C", 0.8333, 0.1667, 0.177], ["Si", 1.0, 0.5, 0.218], ["Si", 0.1667, 0.8333, 0.218], ["Si", 0.0, 0.0, 0.218], ["Si", 0.1667, 0.3333, 0.218], ["Si", 0.3333, 0.6667, 0.218], ["Si", 0.3333, 0.1667, 0.218], ["Si", 0.5, 0.5, 0.218], ["Si", 0.6667, 0.8333, 0.218], ["Si", 0.5, 1.0, 0.218], ["Si", 0.6667, 0.3333, 0.218], ["Si", 0.8333, 0.6667, 0.218], ["Si", 0.8333, 0.1667, 0.218], ["C", 0.1667, 0.6667, 0.2317], ["C", 0.3333, 0.0, 0.2317], ["C", 0.1667, 0.1667, 0.2317], ["C", 0.3333, 0.5, 0.2317], ["C", 0.5, 0.8333, 0.2317], ["C", 0.5, 0.3333, 0.2317], ["C", 0.6667, 0.6667, 0.2317], ["C", 0.8333, 0.0, 0.2317], ["C", 0.6667, 0.1667, 0.2317], ["C", 0.8333, 0.5, 0.2317], ["C", 0.0, 0.8333, 0.2317], ["C", 0.0, 0.3333, 0.2317], ["H", 0.1667, 0.6667, 0.2548], ["H", 0.3333, 0.0, 0.2548], ["H", 0.1667, 0.1667, 0.2548], ["H", 0.3333, 0.5, 0.2548], ["H", 0.5, 0.8333, 0.2548], ["H", 0.5, 0.3333, 0.2548], ["H", 0.6667, 0.6667, 0.2548], ["H", 0.8333, 0.0, 0.2548], ["H", 0.6667, 0.1667, 0.2548], ["H", 0.8333, 0.5, 0.2548], ["H", 0.0, 0.8333, 0.2548], ["H", 0.0, 0.3333, 0.2548], ["Si", 0.884, 0.8067, 0.7917], ["Si", 0.462, 0.4033, 0.8059], ["O", 0.2282, 0.7589, 0.8172], ["O", 0.336, 0.6127, 0.7476], ["O", 0.4812, 0.4694, 0.6287], ["O", 0.9989, 0.0167, 0.9658], ["O", 0.3468, 0.1629, 0.9635], ["O", 0.847, 0.2768, 0.7067], ["O", 0.1462, 0.3378, 0.9669], ["O", 0.3752, 0.8416, 0.7186], ["O", 0.6701, 0.377, 0.9639], ["Si", 0.4292, 0.6126, 0.9435], ["O", 0.8107, 0.2291, 0.8785], ["Si", 0.398, 0.8432, 0.8067], ["O", 0.3713, 0.2747, 0.6737], ["O", 0.7005, 0.8488, 0.9647], ["Si", 0.2771, 0.0915, 0.8863], ["O", 0.7869, 0.1203, 0.6295], ["O", 0.9735, 0.1391, 0.6774], ["O", 0.926, 0.8452, 0.9203], ["O", 0.8763, 0.6753, 0.7721], ["O", 0.118, 0.0275, 0.8712], ["Ge", 0.035, 0.2382, 0.7994], ["O", 0.6702, 0.5772, 0.6794], ["O", 0.5387, 0.1972, 0.9208], ["Si", 0.5956, 0.7098, 0.8274], ["O", 0.5695, 0.4777, 0.9085], ["Ge", 0.92, 0.3957, 0.8945], ["O", 0.3423, 0.1548, 0.7196], ["O", 0.5377, 0.7347, 0.9204], ["O", 0.0289, 0.0977, 0.8214], ["Si", 0.3646, 0.8379, 0.6841], ["Si", 0.9255, 0.0813, 0.7588], ["O", 0.1667, 0.8171, 0.6274], ["O", 0.3852, 0.8538, 0.7723], ["Si", 0.1451, 0.8438, 0.8287], ["O", 0.4948, 0.2686, 0.8104], ["O", 0.3021, 0.2376, 0.9018], ["Ge", 0.1659, 0.6628, 0.6417], ["O", 0.3207, 0.7348, 0.8842], ["O", 0.4191, 0.4353, 0.7171], ["O", 0.469, 0.0029, 0.962], ["O", 0.6417, 0.7017, 0.7275], ["O", 0.8647, 0.6716, 0.9645], ["O", 0.3071, 0.6455, 0.6262], ["O", 0.314, 0.4848, 0.9229], ["Ge", 0.4738, 0.5696, 0.7432], ["O", 0.1085, 0.2633, 0.8658], ["O", 0.561, 0.5424, 0.8258], ["O", 0.6676, 0.3622, 0.6301], ["O", 0.485, 0.0078, 0.8206], ["Si", 0.0257, 0.0931, 0.8563], ["O", 0.201, 0.323, 0.6302], ["Ge", 0.5027, 0.7871, 0.8866], ["O", 0.159, 0.8505, 0.9648], ["Si", 0.3453, 0.3174, 0.6401], ["Si", 0.2204, 0.3844, 0.8433], ["O", 0.9291, 0.936, 0.7684], ["O", 0.8592, 0.4823, 0.7358], ["O", 0.0976, 0.9792, 0.679], ["Si", 0.6275, 0.9661, 0.647], ["O", 0.4048, 0.1317, 0.8624], ["O", 0.4747, 0.7472, 0.814], ["O", 0.7414, 0.7919, 0.8079], ["Si", 0.4038, 0.0825, 0.9408], ["O", 0.5994, 0.9748, 0.8858], ["O", 0.8556, 0.1397, 0.7843], ["O", 0.0078, 0.5122, 0.6284], ["O", 0.4848, 0.8276, 0.6663], ["O", 0.3447, 0.6695, 0.9643], ["O", 0.9832, 0.9926, 0.6303], ["O", 0.5144, 0.0006, 0.6277], ["O", 0.0067, 0.4876, 0.9667], ["O", 0.0503, 0.5294, 0.8724], ["O", 0.1369, 0.8077, 0.8632], ["O", 0.6587, 0.8466, 0.6289], ["Si", 0.7925, 0.3915, 0.7065], ["O", 0.8391, 0.6658, 0.6291], ["Si", 0.8406, 0.1289, 0.6971], ["O", 0.813, 0.4599, 0.91], ["O", 0.1099, 0.4011, 0.8199], ["Ge", 0.3887, 0.4212, 0.8977], ["Ge", 0.6436, 0.3823, 0.9262], ["O", 0.9025, 0.7279, 0.7169], ["Si", 0.2954, 0.7448, 0.7463], ["O", 0.0158, 0.3551, 0.9197], ["Ge", 0.2759, 0.0686, 0.6863], ["Si", 0.9634, 0.9916, 0.6652], ["Si", 0.008, 0.345, 0.9537], ["Ge", 0.752, 0.519, 0.6527], ["O", 0.9881, 0.808, 0.8177], ["O", 0.5012, 0.5409, 0.9646], ["O", 0.2469, 0.0113, 0.8182], ["Si", 0.948, 0.6533, 0.743], ["O", 0.0946, 0.2198, 0.7642], ["O", 0.4813, 0.4703, 0.7732], ["O", 0.6009, 0.7463, 0.8615], ["O", 0.0866, 0.6951, 0.9161], ["O", 0.8215, 0.8574, 0.6803], ["O", 0.8607, 0.2031, 0.9663], ["Ge", 0.8524, 0.9319, 0.9413], ["Si", 0.7743, 0.0672, 0.8877], ["O", 0.3325, 0.1712, 0.6262], ["O", 0.8509, 0.0565, 0.7277], ["Si", 0.1529, 0.6958, 0.8843], ["O", 0.2015, 0.697, 0.678], ["O", 0.1219, 0.7004, 0.7463], ["Si", 0.458, 0.317, 0.7073], ["O", 0.8589, 0.014, 0.8662], ["O", 0.6954, 0.0417, 0.6789], ["O", 0.368, 0.9882, 0.6744], ["O", 0.8566, 0.485, 0.677], ["O", 0.2843, 0.9979, 0.9144], ["Ge", 0.0131, 0.7674, 0.9399], ["O", 0.8261, 0.0485, 0.9197], ["Si", 0.7578, 0.7167, 0.7016], ["O", 0.6152, 0.3303, 0.7072], ["O", 0.3509, 0.4897, 0.8654], ["O", 0.2991, 0.3337, 0.8192], ["Si", 0.4154, 0.112, 0.8274]]}, "structure_after_r2scan": {"lattice_angstrom": [[9.228, 5.328, 0.0], [-9.228, 5.328, 0.0], [0.0, 0.0, 46.198]], "sites_fractional": [["Si", 0.9986, 0.4964, 0.5927], ["Si", 0.1654, 0.8289, 0.5921], ["Si", 0.9939, 0.9949, 0.5944], ["Si", 0.1692, 0.3281, 0.5946], ["Si", 0.33, 0.6614, 0.5913], ["Si", 0.3311, 0.1601, 0.5907], ["Si", 0.4977, 0.4948, 0.5927], ["Si", 0.664, 0.8314, 0.5937], ["Si", 0.5006, 0.9974, 0.5929], ["Si", 0.6654, 0.3336, 0.5938], ["Si", 0.8341, 0.6632, 0.5936], ["Si", 0.8225, 0.1545, 0.5957], ["C", 0.1636, 0.6623, 0.5781], ["C", 0.3325, 0.9953, 0.5795], ["C", 0.1623, 0.1606, 0.5798], ["C", 0.3322, 0.4952, 0.5794], ["C", 0.4977, 0.8293, 0.579], ["C", 0.4988, 0.3301, 0.5789], ["C", 0.6656, 0.6633, 0.5812], ["C", 0.8311, 0.9958, 0.5795], ["C", 0.6652, 0.1674, 0.5799], ["C", 0.8325, 0.4972, 0.5796], ["C", 0.9984, 0.8313, 0.5804], ["C", 0.9977, 0.326, 0.5828], ["Si", 0.1659, 0.666, 0.5381], ["Si", 0.3335, 0.9991, 0.5385], ["Si", 0.1649, 0.1654, 0.5389], ["Si", 0.333, 0.4988, 0.5386], ["Si", 0.4998, 0.8328, 0.5386], ["Si", 0.5003, 0.3329, 0.5384], ["Si", 0.6663, 0.6662, 0.5392], ["Si", 0.8331, 0.9995, 0.5391], ["Si", 0.6667, 0.1673, 0.5391], ["Si", 0.8331, 0.4993, 0.5388], ["Si", 0.9993, 0.833, 0.539], ["Si", 0.9995, 0.3312, 0.5399], ["C", 0.1667, 0.5, 0.5252], ["C", 0.3333, 0.8333, 0.5252], ["C", 0.1667, 1.0, 0.5252], ["C", 0.3333, 0.3333, 0.5252], ["C", 0.5, 0.6667, 0.5252], ["C", 0.5, 0.1667, 0.5252], ["C", 0.6667, 0.5, 0.5252], ["C", 0.8333, 0.8333, 0.5252], ["C", 0.6667, 1.0, 0.5252], ["C", 0.8333, 0.3333, 0.5252], ["C", 0.0, 0.6667, 0.5252], ["C", 0.0, 0.1667, 0.5252], ["Si", 0.1667, 0.5, 0.4842], ["Si", 0.3333, 0.8333, 0.4842], ["Si", 0.1667, 1.0, 0.4842], ["Si", 0.3333, 0.3333, 0.4842], ["Si", 0.5, 0.6667, 0.4842], ["Si", 0.5, 0.1667, 0.4842], ["Si", 0.6667, 0.5, 0.4842], ["Si", 0.8333, 0.8333, 0.4842], ["Si", 0.6667, 1.0, 0.4842], ["Si", 0.8333, 0.3333, 0.4842], ["Si", 0.0, 0.6667, 0.4842], ["Si", 0.0, 0.1667, 0.4842], ["C", 0.1667, 0.6667, 0.4705], ["C", 0.3333, 0.0, 0.4705], ["C", 0.1667, 0.1667, 0.4705], ["C", 0.3333, 0.5, 0.4705], ["C", 0.5, 0.8333, 0.4705], ["C", 0.5, 0.3333, 0.4705], ["C", 0.6667, 0.6667, 0.4705], ["C", 0.8333, 0.0, 0.4705], ["C", 0.6667, 0.1667, 0.4705], ["C", 0.8333, 0.5, 0.4705], ["C", 0.0, 0.8333, 0.4705], ["C", 0.0, 0.3333, 0.4705], ["Si", 0.1667, 0.6667, 0.4297], ["Si", 0.3333, 0.0, 0.4297], ["Si", 0.1667, 0.1667, 0.4297], ["Si", 0.3333, 0.5, 0.4297], ["Si", 0.5, 0.8333, 0.4297], ["Si", 0.5, 0.3333, 0.4297], ["Si", 0.6667, 0.6667, 0.4297], ["Si", 0.8333, 0.0, 0.4297], ["Si", 0.6667, 0.1667, 0.4297], ["Si", 0.8333, 0.5, 0.4297], ["Si", 0.0, 0.8333, 0.4297], ["Si", 0.0, 0.3333, 0.4297], ["C", 1.0, 0.5, 0.4162], ["C", 0.1667, 0.8333, 0.4162], ["C", 0.0, 0.0, 0.4162], ["C", 0.1667, 0.3333, 0.4162], ["C", 0.3333, 0.6667, 0.4162], ["C", 0.3333, 0.1667, 0.4162], ["C", 0.5, 0.5, 0.4162], ["C", 0.6667, 0.8333, 0.4162], ["C", 0.5, 1.0, 0.4162], ["C", 0.6667, 0.3333, 0.4162], ["C", 0.8333, 0.6667, 0.4162], ["C", 0.8333, 0.1667, 0.4162], ["Si", 1.0, 0.5, 0.3752], ["Si", 0.1667, 0.8333, 0.3752], ["Si", 0.0, 0.0, 0.3752], ["Si", 0.1667, 0.3333, 0.3752], ["Si", 0.3333, 0.6667, 0.3752], ["Si", 0.3333, 0.1667, 0.3752], ["Si", 0.5, 0.5, 0.3752], ["Si", 0.6667, 0.8333, 0.3752], ["Si", 0.5, 1.0, 0.3752], ["Si", 0.6667, 0.3333, 0.3752], ["Si", 0.8333, 0.6667, 0.3752], ["Si", 0.8333, 0.1667, 0.3752], ["C", 0.1667, 0.6667, 0.3615], ["C", 0.3333, 0.0, 0.3615], ["C", 0.1667, 0.1667, 0.3615], ["C", 0.3333, 0.5, 0.3615], ["C", 0.5, 0.8333, 0.3615], ["C", 0.5, 0.3333, 0.3615], ["C", 0.6667, 0.6667, 0.3615], ["C", 0.8333, 0.0, 0.3615], ["C", 0.6667, 0.1667, 0.3615], ["C", 0.8333, 0.5, 0.3615], ["C", 0.0, 0.8333, 0.3615], ["C", 0.0, 0.3333, 0.3615], ["H", 0.1667, 0.6667, 0.3384], ["H", 0.3333, 0.0, 0.3384], ["H", 0.1667, 0.1667, 0.3384], ["H", 0.3333, 0.5, 0.3384], ["H", 0.5, 0.8333, 0.3384], ["H", 0.5, 0.3333, 0.3384], ["H", 0.6667, 0.6667, 0.3384], ["H", 0.8333, 0.0, 0.3384], ["H", 0.6667, 0.1667, 0.3384], ["H", 0.8333, 0.5, 0.3384], ["H", 0.0, 0.8333, 0.3384], ["H", 0.0, 0.3333, 0.3384], ["Si", 0.0016, 0.5013, 0.0017], ["Si", 0.1649, 0.8379, 0.0002], ["Si", 0.0011, 0.0062, 0.0009], ["Si", 0.1662, 0.336, 0.0019], ["Si", 0.3354, 0.6695, 0.9997], ["Si", 0.3358, 0.1683, 0.9991], ["Si", 0.5012, 0.5084, 0.9997], ["Si", 0.6758, 0.8394, 0.9999], ["Si", 0.4953, 0.0014, 0.9979], ["Si", 0.6676, 0.3433, 0.9984], ["Si", 0.8403, 0.6692, 0.9998], ["Si", 0.8355, 0.1735, 0.0013], ["C", 0.169, 0.6715, 0.0129], ["C", 0.333, 0.0018, 0.0136], ["C", 0.1706, 0.17, 0.0132], ["C", 0.334, 0.5035, 0.014], ["C", 0.504, 0.838, 0.0117], ["C", 0.4998, 0.3387, 0.0123], ["C", 0.6717, 0.6701, 0.013], ["C", 0.8353, 0.0063, 0.0143], ["C", 0.664, 0.1705, 0.0113], ["C", 0.835, 0.5021, 0.0139], ["C", 0.0004, 0.838, 0.014], ["C", 0.001, 0.3363, 0.016], ["Si", 0.1673, 0.6675, 0.0543], ["Si", 0.3332, 0.0001, 0.0543], ["Si", 0.1677, 0.167, 0.0544], ["Si", 0.3334, 0.5005, 0.0546], ["Si", 0.5009, 0.8345, 0.0537], ["Si", 0.4998, 0.3343, 0.0539], ["Si", 0.6678, 0.667, 0.0542], ["Si", 0.8335, 0.0009, 0.0548], ["Si", 0.6656, 0.1672, 0.0536], ["Si", 0.8331, 0.4999, 0.0545], ["Si", 0.9998, 0.8339, 0.0546], ["Si", 1.0, 0.3336, 0.0556], ["C", 0.1667, 0.5, 0.068], ["C", 0.3333, 0.8333, 0.068], ["C", 0.1667, 1.0, 0.068], ["C", 0.3333, 0.3333, 0.068], ["C", 0.5, 0.6667, 0.068], ["C", 0.5, 0.1667, 0.068], ["C", 0.6667, 0.5, 0.068], ["C", 0.8333, 0.8333, 0.068], ["C", 0.6667, 1.0, 0.068], ["C", 0.8333, 0.3333, 0.068], ["C", 0.0, 0.6667, 0.068], ["C", 0.0, 0.1667, 0.068], ["Si", 0.1667, 0.5, 0.109], ["Si", 0.3333, 0.8333, 0.109], ["Si", 0.1667, 1.0, 0.109], ["Si", 0.3333, 0.3333, 0.109], ["Si", 0.5, 0.6667, 0.109], ["Si", 0.5, 0.1667, 0.109], ["Si", 0.6667, 0.5, 0.109], ["Si", 0.8333, 0.8333, 0.109], ["Si", 0.6667, 1.0, 0.109], ["Si", 0.8333, 0.3333, 0.109], ["Si", 0.0, 0.6667, 0.109], ["Si", 0.0, 0.1667, 0.109], ["C", 0.1667, 0.6667, 0.1227], ["C", 0.3333, 0.0, 0.1227], ["C", 0.1667, 0.1667, 0.1227], ["C", 0.3333, 0.5, 0.1227], ["C", 0.5, 0.8333, 0.1227], ["C", 0.5, 0.3333, 0.1227], ["C", 0.6667, 0.6667, 0.1227], ["C", 0.8333, 0.0, 0.1227], ["C", 0.6667, 0.1667, 0.1227], ["C", 0.8333, 0.5, 0.1227], ["C", 0.0, 0.8333, 0.1227], ["C", 0.0, 0.3333, 0.1227], ["Si", 0.1667, 0.6667, 0.1635], ["Si", 0.3333, 0.0, 0.1635], ["Si", 0.1667, 0.1667, 0.1635], ["Si", 0.3333, 0.5, 0.1635], ["Si", 0.5, 0.8333, 0.1635], ["Si", 0.5, 0.3333, 0.1635], ["Si", 0.6667, 0.6667, 0.1635], ["Si", 0.8333, 0.0, 0.1635], ["Si", 0.6667, 0.1667, 0.1635], ["Si", 0.8333, 0.5, 0.1635], ["Si", 0.0, 0.8333, 0.1635], ["Si", 0.0, 0.3333, 0.1635], ["C", 1.0, 0.5, 0.177], ["C", 0.1667, 0.8333, 0.177], ["C", 0.0, 0.0, 0.177], ["C", 0.1667, 0.3333, 0.177], ["C", 0.3333, 0.6667, 0.177], ["C", 0.3333, 0.1667, 0.177], ["C", 0.5, 0.5, 0.177], ["C", 0.6667, 0.8333, 0.177], ["C", 0.5, 1.0, 0.177], ["C", 0.6667, 0.3333, 0.177], ["C", 0.8333, 0.6667, 0.177], ["C", 0.8333, 0.1667, 0.177], ["Si", 1.0, 0.5, 0.218], ["Si", 0.1667, 0.8333, 0.218], ["Si", 0.0, 0.0, 0.218], ["Si", 0.1667, 0.3333, 0.218], ["Si", 0.3333, 0.6667, 0.218], ["Si", 0.3333, 0.1667, 0.218], ["Si", 0.5, 0.5, 0.218], ["Si", 0.6667, 0.8333, 0.218], ["Si", 0.5, 1.0, 0.218], ["Si", 0.6667, 0.3333, 0.218], ["Si", 0.8333, 0.6667, 0.218], ["Si", 0.8333, 0.1667, 0.218], ["C", 0.1667, 0.6667, 0.2317], ["C", 0.3333, 0.0, 0.2317], ["C", 0.1667, 0.1667, 0.2317], ["C", 0.3333, 0.5, 0.2317], ["C", 0.5, 0.8333, 0.2317], ["C", 0.5, 0.3333, 0.2317], ["C", 0.6667, 0.6667, 0.2317], ["C", 0.8333, 0.0, 0.2317], ["C", 0.6667, 0.1667, 0.2317], ["C", 0.8333, 0.5, 0.2317], ["C", 0.0, 0.8333, 0.2317], ["C", 0.0, 0.3333, 0.2317], ["H", 0.1667, 0.6667, 0.2548], ["H", 0.3333, 0.0, 0.2548], ["H", 0.1667, 0.1667, 0.2548], ["H", 0.3333, 0.5, 0.2548], ["H", 0.5, 0.8333, 0.2548], ["H", 0.5, 0.3333, 0.2548], ["H", 0.6667, 0.6667, 0.2548], ["H", 0.8333, 0.0, 0.2548], ["H", 0.6667, 0.1667, 0.2548], ["H", 0.8333, 0.5, 0.2548], ["H", 0.0, 0.8333, 0.2548], ["H", 0.0, 0.3333, 0.2548], ["Si", 0.8844, 0.7914, 0.7916], ["Si", 0.463, 0.3911, 0.8061], ["O", 0.2326, 0.7474, 0.8169], ["O", 0.3423, 0.6048, 0.7481], ["O", 0.483, 0.467, 0.6288], ["O", 0.9988, 0.0151, 0.9656], ["O", 0.3454, 0.1584, 0.9635], ["O", 0.846, 0.2633, 0.7077], ["O", 0.1457, 0.3364, 0.9668], ["O", 0.3796, 0.8312, 0.7185], ["O", 0.6691, 0.3731, 0.9637], ["Si", 0.4278, 0.6061, 0.9437], ["O", 0.8121, 0.2194, 0.8774], ["Si", 0.4025, 0.8336, 0.8067], ["O", 0.3748, 0.2691, 0.6736], ["O", 0.6998, 0.8457, 0.9646], ["Si", 0.2756, 0.0824, 0.8866], ["O", 0.7849, 0.1164, 0.6294], ["O", 0.9739, 0.1291, 0.678], ["O", 0.9253, 0.8408, 0.9206], ["O", 0.8784, 0.6619, 0.7717], ["O", 0.1163, 0.0145, 0.8714], ["Ge", 0.0286, 0.2194, 0.7995], ["O", 0.6739, 0.5668, 0.6796], ["O", 0.5349, 0.1891, 0.9209], ["Si", 0.5966, 0.697, 0.8279], ["O", 0.5657, 0.4681, 0.9079], ["Ge", 0.9162, 0.3849, 0.8943], ["O", 0.3407, 0.1463, 0.7193], ["O", 0.5371, 0.7278, 0.9205], ["O", 0.0283, 0.0822, 0.8214], ["Si", 0.3667, 0.8316, 0.684], ["Si", 0.9193, 0.0639, 0.7587], ["O", 0.1685, 0.8167, 0.6275], ["O", 0.3905, 0.846, 0.7723], ["Si", 0.1481, 0.8311, 0.8283], ["O", 0.4952, 0.2565, 0.8106], ["O", 0.2977, 0.2288, 0.9015], ["Ge", 0.1659, 0.6616, 0.6415], ["O", 0.3184, 0.7252, 0.8849], ["O", 0.4215, 0.4274, 0.7174], ["O", 0.4675, 0.9976, 0.9623], ["O", 0.6483, 0.6909, 0.7279], ["O", 0.8634, 0.6671, 0.9645], ["O", 0.3051, 0.6418, 0.6262], ["O", 0.3129, 0.4793, 0.9227], ["Ge", 0.4797, 0.5613, 0.7436], ["O", 0.1055, 0.2491, 0.8653], ["O", 0.5595, 0.529, 0.8265], ["O", 0.6669, 0.3557, 0.6298], ["O", 0.4869, 0.9971, 0.821], ["Si", 0.0234, 0.0785, 0.8563], ["O", 0.2029, 0.3217, 0.6305], ["Ge", 0.5009, 0.7774, 0.8868], ["O", 0.1585, 0.846, 0.9646], ["Si", 0.3472, 0.316, 0.6402], ["Si", 0.2173, 0.3698, 0.8428], ["O", 0.9233, 0.9191, 0.7683], ["O", 0.865, 0.4722, 0.7355], ["O", 0.1004, 0.9719, 0.6785], ["Si", 0.6279, 0.9615, 0.6465], ["O", 0.4025, 0.1215, 0.8625], ["O", 0.48, 0.7381, 0.8136], ["O", 0.7438, 0.7753, 0.8089], ["Si", 0.4011, 0.0754, 0.9413], ["O", 0.5983, 0.9648, 0.8845], ["O", 0.8493, 0.1204, 0.7846], ["O", 0.0067, 0.5124, 0.6285], ["O", 0.4852, 0.8208, 0.6658], ["O", 0.3447, 0.665, 0.9642], ["O", 0.9843, 0.9889, 0.6302], ["O", 0.5132, 0.9955, 0.6277], ["O", 0.0039, 0.4836, 0.9664], ["O", 0.0482, 0.5194, 0.8726], ["O", 0.1379, 0.7962, 0.8627], ["O", 0.6596, 0.8427, 0.6286], ["Si", 0.7928, 0.379, 0.7067], ["O", 0.8396, 0.6598, 0.6294], ["Si", 0.8392, 0.1164, 0.6973], ["O", 0.8067, 0.4473, 0.909], ["O", 0.1058, 0.384, 0.8193], ["Ge", 0.3847, 0.4125, 0.8977], ["Ge", 0.64, 0.3741, 0.9262], ["O", 0.908, 0.7176, 0.7165], ["Si", 0.3005, 0.7361, 0.7464], ["O", 0.0127, 0.3476, 0.9197], ["Ge", 0.2787, 0.0644, 0.6854], ["Si", 0.9647, 0.9828, 0.6649], ["Si", 0.0061, 0.3408, 0.9539], ["Ge", 0.7552, 0.5102, 0.6523], ["O", 0.9919, 0.7945, 0.8169], ["O", 0.5, 0.5347, 0.9645], ["O", 0.2488, 0.999, 0.818], ["Si", 0.9529, 0.6427, 0.7427], ["O", 0.0877, 0.2021, 0.7642], ["O", 0.4855, 0.4596, 0.7735], ["O", 0.597, 0.732, 0.862], ["O", 0.0803, 0.6871, 0.9158], ["O", 0.8248, 0.8467, 0.6802], ["O", 0.8594, 0.1984, 0.9661], ["Ge", 0.8521, 0.928, 0.9415], ["Si", 0.7731, 0.0572, 0.887], ["O", 0.3334, 0.1697, 0.6262], ["O", 0.8456, 0.0392, 0.7276], ["Si", 0.1502, 0.6853, 0.8846], ["O", 0.2014, 0.694, 0.6779], ["O", 0.1269, 0.6913, 0.7464], ["Si", 0.4592, 0.308, 0.7078], ["O", 0.8559, 0.0008, 0.8657], ["O", 0.696, 0.0326, 0.6786], ["O", 0.3736, 0.9844, 0.6753], ["O", 0.854, 0.4688, 0.6768], ["O", 0.2824, 0.9899, 0.9148], ["Ge", 0.0114, 0.762, 0.9402], ["O", 0.824, 0.0412, 0.9192], ["Si", 0.7626, 0.7065, 0.7015], ["O", 0.6158, 0.3203, 0.7085], ["O", 0.3449, 0.4783, 0.8651], ["O", 0.2994, 0.3221, 0.819], ["Si", 0.416, 0.1005, 0.8278]]}, "definitions": "The barrier for holes is the channel's valence edge less the insulator's, and that for electrons is the insulator's conduction edge less the channel's. By our own rule, the glass's valence edge passes over one filled level for every 20 anions, which in oxides usually puts it 0.2 to 0.7 eV under the highest, and with nitrogen can put it further. Its conduction edge passes over up to as many empty levels that are spread over fewer than ten atoms.", "run_times": ["r²SCAN and HSE06 on the channel's crystal (8 atoms): 8 s on 16 vCPUs (Intel Xeon).", "melt, quench and vibrations of the glass with PET-MAD, 6 runs (120 atoms): 1,180 to 2,224 s each on 4 vCPUs (AMD EPYC, Intel Xeon).", "r²SCAN relaxation of the glass in the DFT code, 6 runs (120 atoms): 95 to 246 s each on 16 vCPUs (AMD EPYC, Intel Xeon).", "levels of the glass in the DFT code, once with HSE06 and twice with dielectric-dependent PBE0, 6 runs (120 atoms): 286 to 622 s each on 16 vCPUs (AMD EPYC).", "melt and quench of the insulator on the channel with PET-MAD, 10 runs (288 atoms): 823 to 2,573 s each on 16 vCPUs (AMD EPYC, Intel Xeon).", "r²SCAN relaxation of the stack in the DFT code, 10 runs (384 atoms): 162 to 491 s each on 16 vCPUs (AMD EPYC, Intel Xeon)."]}